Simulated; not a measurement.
{"reaction": "[Ga(H₂O)₆]³⁺ + CHO₂⁻ ⇌ [Ga(CHO₂)(H₂O)₅]²⁺ + H₂O", "what": "Binding of CHO₂⁻, to give Ga(III) with 1 × formate, at a net charge of +2", "ligand": {"name": "formate", "as_a_neutral_molecule": "CH₂O₂", "SMILES_without_its_movable_protons,_and_with_its_donors_numbered": "[O-:1]C=[O:2]"}, "about": "An equilibrium in water at 25 °C and infinite dilution, of the sort that decides what wet etches, cleans and polishes dissolve and keep in solution. A complex here has one central atom, and is given in its lowest form found, with whatever number of bound waters that has. Ions and ligands are crossed to fill series, so many of these species would really precipitate, polymerise or react further, or form too slowly to be seen, and none of that is considered.", "series": ["Binding of CHO₂⁻, to give M(III) with 1 × formate, at a net charge of +2", "Binding of L, with a charge of −1, to give Ga(III) with 1 × L, at a net charge of +2", "Binding of CHO₂⁻, to give Ga(III) with n × formate, at a net charge of +3 − n"], "method": {"solvent": "There are two models of the water, both inside a continuum. The fuller one gives each solute 12 explicit outer waters, beyond any that are bound to its centre. The other has no outer waters. The continuum has no hydrogen bonds, and hydrates small or highly charged ions too weakly, so without outer waters a reaction that neutralises charge is often too favourable by many powers of ten.", "structures": "The learned potential OrbMol-v2, with a cheap continuum and corrections from DFT, searched the number of bound waters, the donors, the protons' places, the shape and the conformation. The lowest forms were then relaxed in B3LYP-D4 by PySCF, in C-PCM water with SMD's radii, with def2-SVP on H to F, def2-TZVP on heavier atoms (less the main groups' f functions), and diffuse functions on N, chalcogens and halogens. They were ranked by their free energy in ωB97M-V, the main method, less 8 kJ/mol for each bound water, which is our estimate of its gain from outer waters. The lowest was given outer waters, as were any close second and any likely form with one or two more bound waters, which may last only among outer ones. The lowest of those was then taken, by that method and the potential's vibrations, or by DFT's own where those were in doubt. It's used in every method. The model with no outer waters uses the form from which that cluster was begun, which needn't be its own lowest. Except under its clusters, a species is described below as it is with no outer waters.", "outer_waters": "The learned potential searched about 250 arrangements of the outer waters on that form, and B3LYP-D4 relaxed the whole of the likeliest cluster in which the solute keeps its protons and ligands. Its vibrations are from one-sided differences of DFT's forces, less the potential's estimate of their anharmonic error. A solute X has the chemical potential of X(H₂O)₁₂, less that of (H₂O)₁₂ at a twelfth of the liquid's concentration. One minimum so stands for the liquid's many arrangements. Bound waters may come off as it relaxes, which leaves more than 12 outer ones, and those further ones are subtracted at water's own chemical potential. The solute's conformation isn't searched again among the waters, so it may keep an inner hydrogen bond that they would really open. A free ligand, or an ion with only water's ligands, usually has the mean of two or three independent searches. Any CCSD(T) value with outer waters is ωB97M-V's, plus what CCSD(T) changes in the reaction without them, in which each proton is for this counted as H₃O⁺ less H₂O. There is none if a species has another form among the waters.", "free_energies": "All methods share the terms for nuclear motion: a rigid rotor with B3LYP-D4's unscaled harmonic vibrations, from differences of its forces, with Grimme's free-rotor entropy for modes under about 100 cm⁻¹. Small imaginary wavenumbers, which waters' nearly free turns often give, count as real. The terms include the spin's multiplicity and the symmetry number, which for a complex and its clusters is that of its donors on the nearest ideal polyhedron, halved if it's chiral and its ligand isn't. A linear complex has the whole molecule's, if that is larger. Other forms, conformers and orbital degeneracy aren't counted. Solutes are at 1 mol/L, and water is the pure liquid.", "energies": "Final energies are single points by PySCF, in the def2-TZVPD basis with density fitting, in SMD's continuum of water at 25 °C, with SMD18's radii for Br and I and at least 2 Å for each metal. Elements past Kr have def2's scalar-relativistic core potentials, and there is no other relativity, no spin–orbit coupling and no counterpoise correction. The second continuum is C-PCM, with 1.2 times the van der Waals radii (1.32 Å for H, and at least 2.4 Å for metals) and no surface tensions. The values in a vacuum are on the same structures. There most ions with two or more negative charges don't bind their last electrons, which only the basis holds in. CCSD(T) is a composite estimate of its basis limit in a vacuum, with ωB97M-V's solvation energy added: Hartree–Fock in quadruple zeta, MP2's correlation extrapolated from triple and quadruple zeta (both by PySCF), and Psi4's DLPNO-CCSD(T) less its local MP2 in triple zeta, with its normal cut-offs, but for a tight one on pairs and looser ones on triples. The bases are jun-cc-pV(n+d)Z for H, B to F and Al to Cl, cc-pwCVnZ for the d block, and aug-cc-pwCVnZ less its highest diffuse shell for the heavier p block, with core potentials from Cu on. The d block's outer cores and the heavier p block's d shells are correlated, and other cores are frozen. On 14 small reactions of ours, the local approximation was 0.014 eV (0.6% of their mean size) from canonical CCSD(T) on average, and at most 0.04 eV (3%), and bound every complex a little too weakly.", "water": "With outer waters, a water molecule's chemical potential is the step from (H₂O)₁₂ to (H₂O)₁₃, by the means of about 16 searches of each. Without them, it's that of one molecule in the continuum, at 55.34 mol/L.", "properties": "Charges, spins and Wiberg's bond orders are of ωB97M-V's orbitals in SMD, in intrinsic atomic orbitals that are built on the free atoms' Hartree–Fock orbitals. The frontier levels are that calculation's too, where the lowest empty one is often a diffuse state, and the dipole is about the centre of mass.", "tests": "Of 464 species that were searched again with twice the starts, 13 came out over 14 kJ/mol lower with outer waters, which is 2.5 powers of ten in a constant, and 13 as much higher. The largest fall was 25 kJ/mol. Of 925 searches of outer waters on ions that had several, 1 ended over 25 kJ/mol above their middle one, or the lower of two. Such a stray is left out, but wouldn't be noticed in a complex with a ligand, which nearly always has only one. In 189 reactions with no outer waters, ωB97M-V/def2-QZVPPD was 2.9 kJ/mol from the main method on average (4.2% of their free energies' mean size). In 189 reactions with no outer waters, ωB97M-V by Psi4 was 0.9 kJ/mol from the main method on average (1.3% of their free energies' mean size).", "runs": "The runs below include those on rival forms, whose warnings needn't apply to the forms that are used."}, "results": [{"model": "with 12 outer waters", "equation": "[Ga(H₂O)₆]³⁺ + CHO₂⁻ ⇌ [Ga(CHO₂)(H₂O)₅]²⁺ + H₂O", "known_error": "Against 553 binding constants that were measured, or follow from measured constants, ωB97M-V's values with 12 outer waters were 2.5 powers of ten off on average (50% of their mean size), with a mean error of +1.8. The other methods' average misses were: PBE0-D3(BJ) 3.3, r²SCAN-D4 2.9, CCSD(T) 2.5 (on 131). Between like-charged cases that differ only in the ion or the ligand, the 2741 changes were off by 67% of their measured mean size, and 92% of the 1754 of a power of ten or more had the right sign. Within one oxidation state, the 2708 changes were off by 67% of their measured mean size, and 92% of the 1736 of a power of ten or more had the right sign. The check of ωB97M-V, whose marks were 2 powers of ten, 50% and 85%, was missed. For the 270 with a ligand that we class, like this one, as binding by one donor, the mean error was +0.3, with a standard deviation of 1.9. For the 51 with this case's charges, the mean error was +0.3, with a standard deviation of 2.1. For the 7 with this ion, the mean error was +3.3, with a standard deviation of 3.2. For the 4 with this ligand, the mean error was +1.9.", "scatter": "Independent searches of one solute's outer waters scatter by about 6 kJ/mol, which here is a standard deviation of about 1.3 in the value.", "log₁₀ K of binding": {"ωB97M-V": 1.9, "PBE0-D3(BJ)": 3.4, "r²SCAN-D4": 2.6, "CCSD(T)": 3.1}, "agreement": "The 4 methods agree in sign, and span 1.5, or 79% of ωB97M-V's value. They share the structures and the model of the water, whose errors aren't in that spread."}, {"model": "with no outer waters", "equation": "[Ga(H₂O)₆]³⁺ + CHO₂⁻ ⇌ [Ga(CHO₂)(H₂O)₅]²⁺ + H₂O", "known_error": "Against 553 binding constants that were measured, or follow from measured constants, ωB97M-V's values with no outer waters were 9.3 powers of ten off on average (185% of their mean size), with a mean error of +9.3. The other methods' average misses were: PBE0-D3(BJ) 10.0, r²SCAN-D4 10.1, LC-ωPBE-D3(BJ) 10.4, CCSD(T) 9.1 (on 188). Between like-charged cases that differ only in the ion or the ligand, the 2741 changes were off by 121% of their measured mean size, and 93% of the 1754 of a power of ten or more had the right sign. Within one oxidation state, the 2708 changes were off by 120% of their measured mean size, and 93% of the 1736 of a power of ten or more had the right sign. The check of ωB97M-V, whose marks were 2 powers of ten, 50% and 85%, was missed. For the 270 with a ligand that we class, like this one, as binding by one donor, the mean error was +6.9, with a standard deviation of 5.1. For the 51 with this case's charges, the mean error was +10.5, with a standard deviation of 5.4. For the 7 with this ion, the mean error was +16.2, with a standard deviation of 8.6. For the 4 with this ligand, the mean error was +5.5.", "log₁₀ K of binding": {"ωB97M-V": 12.6, "PBE0-D3(BJ)": 12.9, "r²SCAN-D4": 13.2, "LC-ωPBE-D3(BJ)": 12.4, "CCSD(T)": 13.8}, "agreement": "The 5 methods agree in sign, and span 1.4, or 11% of ωB97M-V's value. They share the structures and the model of the water, whose errors aren't in that spread.", "in_another_continuum": {"ωB97M-V in C-PCM": 20.6}}], "free_energy's_parts_kJ_per_mol": {"ωB97M-V energy in a vacuum": -1329.6, "ωB97M-V SMD solvation": 1245.9, "B3LYP-D4 nuclear motion, with spin and symmetry": 11.9, "total with no outer waters": -71.7, "ωB97M-V change to the model with outer waters": 60.8, "total with 12 outer waters": -10.9}, "second_search": {"about": "The species were searched again, with twice the starts and other random numbers, and their outer waters once more. The record's other values are the first search's.", "equation": "[Ga(H₂O)₆]³⁺ + CHO₂⁻ ⇌ [Ga(CHO₂)(H₂O)₅]²⁺ + H₂O", "ωB97M-V's log₁₀ K of binding": {"with 12 outer waters": 4.8, "with no outer waters": 12.0}, "ωB97M-V_free_energy_above_the_first_search's_form_with_no_outer_waters_kJ_per_mol": {"[Ga(H₂O)₆]³⁺": 0.7, "CHO₂⁻": 0.0, "[Ga(CHO₂)(H₂O)₅]²⁺": 3.8}}, "species": [{"species": "[Ga(H₂O)₆]³⁺", "spin": "singlet", "coordination_number": 6, "shape": "octahedral", "bonds_to_the_centre": [{"donor": "H₂O", "B3LYP-D4_lengths_Å": [1.991, 1.992, 1.993, 1.997, 1.997, 1.997], "ωB97M-V_bond_orders": [0.4, 0.4, 0.4, 0.41, 0.41, 0.41]}], "ωB97M-V_charges_e": {"Ga": 1.45, "H₂O, on average": 0.26}, "most_positive_proton": {"on": "O", "ωB97M-V_charge_e": 0.459, "B3LYP-D4_bond_length_Å": 0.974}, "ωB97M-V_levels_eV": {"highest filled": -13.334, "lowest empty": 0.024}, "ωB97M-V_dipole_D": 5.44, "ωB97M-V_SMD_solvation_energy_kJ_per_mol": -2002.0, "CCSD_T1_diagnostic": 0.0099, "B3LYP-D4_zero_point_energy_kJ_per_mol": 399.4, "symmetry_number": 24, "searched": {"relaxations by the learned potential": 264, "constitutions ranked by DFT": 7, "forms that DFT began to relax": 4}, "its_clusters_with_outer_waters": [{"hydrogen_bonds_given_to_the_outer_waters": 12, "hydrogen_bonds_taken_from_them": 1, "ωB97M-V_charge_on_them_e": 1.03, "B3LYP-D4_bonds_to_the_centre_Å": {"H₂O": [1.981, 1.985, 1.989, 1.994, 2.031, 2.034]}, "ωB97M-V_chemical_potential_less_that_with_no_outer_waters_kJ_per_mol": -91.6}, {"hydrogen_bonds_given_to_the_outer_waters": 12, "hydrogen_bonds_taken_from_them": 2, "ωB97M-V_charge_on_them_e": 1.04, "B3LYP-D4_bonds_to_the_centre_Å": {"H₂O": [1.981, 1.982, 1.991, 1.997, 2.013, 2.026]}, "ωB97M-V_chemical_potential_less_that_with_no_outer_waters_kJ_per_mol": -92.7}, {"hydrogen_bonds_given_to_the_outer_waters": 12, "hydrogen_bonds_taken_from_them": 1, "ωB97M-V_charge_on_them_e": 1.04, "B3LYP-D4_bonds_to_the_centre_Å": {"H₂O": [1.988, 1.988, 1.991, 1.993, 2.008, 2.031]}, "ωB97M-V_chemical_potential_less_that_with_no_outer_waters_kJ_per_mol": -103.5}]}, {"species": "CHO₂⁻", "spin": "singlet", "ωB97M-V_most_negative_donor's_charge_e": -0.79, "ωB97M-V_levels_eV": {"highest filled": -9.673, "lowest empty": 1.346}, "ωB97M-V_dipole_D": 2.6, "ωB97M-V_SMD_solvation_energy_kJ_per_mol": -293.4, "CCSD_T1_diagnostic": 0.0189, "B3LYP-D4_zero_point_energy_kJ_per_mol": 53.9, "symmetry_number": 2, "searched": {"relaxations by the learned potential": 132, "constitutions ranked by DFT": 1, "forms that DFT began to relax": 1}, "its_clusters_with_outer_waters": [{"hydrogen_bonds_given_to_the_outer_waters": 0, "hydrogen_bonds_taken_from_them": 5, "ωB97M-V_charge_on_them_e": -0.35, "ωB97M-V_chemical_potential_less_that_with_no_outer_waters_kJ_per_mol": -6.1}, {"hydrogen_bonds_given_to_the_outer_waters": 0, "hydrogen_bonds_taken_from_them": 4, "ωB97M-V_charge_on_them_e": -0.31, "ωB97M-V_chemical_potential_less_that_with_no_outer_waters_kJ_per_mol": -7.2}, {"hydrogen_bonds_given_to_the_outer_waters": 0, "hydrogen_bonds_taken_from_them": 5, "ωB97M-V_charge_on_them_e": -0.34, "ωB97M-V_chemical_potential_less_that_with_no_outer_waters_kJ_per_mol": -8.3}]}, {"species": "[Ga(CHO₂)(H₂O)₅]²⁺", "spin": "singlet", "coordination_number": 6, "shape": "octahedral", "opposite_each_other": ["H₂O and H₂O", "H₂O and H₂O", "H₂O and carboxyl O of CHO₂"], "bonds_to_the_centre": [{"donor": "carboxyl O of CHO₂", "B3LYP-D4_lengths_Å": [1.939], "ωB97M-V_bond_orders": [0.49]}, {"donor": "H₂O", "B3LYP-D4_lengths_Å": [1.987, 2.002, 2.019, 2.024, 2.028], "ωB97M-V_bond_orders": [0.42, 0.4, 0.38, 0.38, 0.38]}], "ωB97M-V_charges_e": {"Ga": 1.39, "CHO₂": -0.53, "H₂O, on average": 0.23}, "most_positive_proton": {"on": "O", "ωB97M-V_charge_e": 0.457, "B3LYP-D4_bond_length_Å": 0.974}, "ωB97M-V_levels_eV": {"highest filled": -11.066, "lowest empty": 0.233}, "ωB97M-V_dipole_D": 15.82, "ωB97M-V_SMD_solvation_energy_kJ_per_mol": -1018.6, "CCSD_T1_diagnostic": 0.013, "B3LYP-D4_zero_point_energy_kJ_per_mol": 394.1, "symmetry_number": 4, "searched": {"relaxations by the learned potential": 176, "constitutions ranked by DFT": 12, "forms that DFT began to relax": 7}, "B3LYP-D4_harmonic_wavenumbers_cm⁻¹": "26 58 87 110 122 126 139 154 174 185 192 206 213 218 273 279 325 342 397 403 422 430 458 470 483 495 504 716 723 743 752 766 770 1032 1061 1345 1397 1543 1580 1594 1595 1598 1630 2904 3069 3714 3716 3717 3720 3756 3788 3788 3789 3790", "B3LYP-D4_atoms_Å": "Ga 0.000 0.000 0.000; O 1.242 -0.863 -1.213; C 2.528 -0.898 -1.158; O 3.232 -0.396 -0.269; H 3.004 -1.437 -2.000; O 1.414 0.492 1.306; O -0.296 -1.720 1.014; O 0.183 1.774 -0.967; O -1.463 -0.546 -1.253; O -1.436 0.841 1.152; H 1.441 1.420 1.597; H 2.290 0.270 0.843; H -1.181 -2.120 0.956; H -0.055 -1.707 1.958; H 0.629 2.488 -0.478; H -0.626 2.159 -1.348; H -1.226 -0.618 -2.195; H -2.300 -0.051 -1.204; H -1.494 0.516 2.069; H -1.435 1.814 1.200", "its_clusters_with_outer_waters": [{"hydrogen_bonds_given_to_the_outer_waters": 9, "hydrogen_bonds_taken_from_them": 3, "ωB97M-V_charge_on_them_e": 0.75, "B3LYP-D4_bonds_to_the_centre_Å": {"carboxyl O of CHO₂": [2.001], "H₂O": [1.983, 1.999, 2.002, 2.019, 2.028]}, "ωB97M-V_chemical_potential_less_that_with_no_outer_waters_kJ_per_mol": -51.4}], "the_first_cluster's_B3LYP-D4_atoms_Å": "Ga 0.000 0.000 0.000; O 1.264 -1.280 -0.875; C 2.550 -1.300 -0.801; O 3.254 -0.545 -0.116; H 3.029 -2.084 -1.422; O 1.408 0.841 1.115; O -0.373 -1.407 1.375; O 0.474 1.364 -1.382; O -1.484 -0.735 -1.154; O -1.352 1.292 0.784; H 1.383 0.838 2.123; H 2.268 0.434 0.815; H -1.175 -1.958 1.176; H -0.444 -1.154 2.338; H 0.332 2.294 -1.059; H 0.057 1.291 -2.300; H -1.291 -1.032 -2.091; H -2.229 -0.067 -1.227; H -1.802 1.056 1.648; H -2.100 1.436 0.140; O -2.760 0.684 2.954; H -3.209 1.423 3.392; H -3.476 0.097 2.569; O -2.636 -2.609 0.557; H -2.432 -2.174 -0.297; H -2.726 -3.555 0.368; O 1.430 0.874 3.731; H 0.648 0.319 3.971; H 1.235 1.760 4.074; O -4.513 -0.961 1.813; H -4.977 -0.471 1.100; H -3.925 -1.599 1.351; O -2.973 2.573 -3.472; H -2.870 3.538 -3.433; H -3.660 2.421 -4.140; O -1.091 -1.544 -3.665; H -1.896 -1.925 -4.046; H -0.499 -2.310 -3.436; O -0.546 1.197 -3.787; H -0.754 0.243 -3.883; H -1.414 1.656 -3.754; O -5.741 0.577 -0.203; H -6.279 1.307 0.145; H -6.323 0.111 -0.825; O -0.018 3.696 -0.139; H -0.602 3.188 0.456; H -0.601 4.335 -0.578; O 0.593 -3.346 -2.608; H 0.144 -4.074 -2.152; H 0.787 -2.683 -1.906; O -3.231 1.224 -1.097; H -4.166 1.045 -0.844; H -3.231 1.761 -1.924; O -0.730 -0.732 3.929; H -1.565 -0.223 3.761; H -0.940 -1.428 4.569"}], "run_times": ["a search by a learned potential (OrbMol-v2, with a cheap continuum), with single points by B3LYP-D4 in C-PCM water in PySCF, 3 runs (3 to 22 atoms): 18 to 231 s each on 8 vCPUs (AMD EPYC).", "relaxation of the likeliest forms by B3LYP-D4 in C-PCM water, in PySCF, 4 runs (19 to 20 atoms): 206 to 501 s each on 8 vCPUs (AMD EPYC).", "a search by a learned potential (OrbMol-v2, with a cheap continuum), with single points and forces by B3LYP-D4 in C-PCM water in PySCF, 2 runs (20 to 22 atoms): 124 to 333 s each on 8 vCPUs (Intel Xeon).", "relaxation of the likeliest forms by B3LYP-D4 in C-PCM water, in PySCF, 3 runs (3 to 4 atoms): 17 to 28 s each on 4 vCPUs (AMD EPYC, Intel Xeon).", "vibrations by B3LYP-D4 in C-PCM water, in PySCF, 3 runs (3 to 4 atoms): 5 to 17 s each on 4 vCPUs (AMD EPYC).", "def2-TZVPD single points in PySCF, in four functionals in SMD water, and in ωB97M-V also in C-PCM and a vacuum, 13 runs (3 to 20 atoms): 11 to 506 s each on 4 vCPUs (AMD EPYC, Intel Xeon).", "vibrations by B3LYP-D4 in C-PCM water, in PySCF, 4 runs (19 to 20 atoms): 266 to 397 s each on 16 vCPUs (AMD EPYC, Intel Xeon).", "a search of outer waters by a learned potential (OrbMol-v2, with a cheap continuum), 10 runs (40 to 56 atoms): 508 to 1,216 s each on 32 vCPUs (AMD EPYC, Intel Xeon).", "relaxation with outer waters by B3LYP-D4 in C-PCM water, in PySCF, 10 runs (40 to 56 atoms): 294 to 1,029 s each on 16 vCPUs (AMD EPYC, Intel Xeon).", "vibrations with outer waters by B3LYP-D4 in C-PCM water, in PySCF, 16 runs (40 to 56 atoms): 741 to 3,072 s each on 32 vCPUs (AMD EPYC, Intel Xeon).", "def2-TZVPD single points in PySCF, in three functionals in SMD water, 4 runs (55 atoms): 912 to 1,044 s each on 16 vCPUs (AMD EPYC).", "def2-TZVPD single points in PySCF, in three functionals in SMD water, 4 runs (40 atoms): 731 to 942 s each on 8 vCPUs (AMD EPYC).", "def2-TZVPD single points in PySCF, in three functionals in SMD water, 2 runs (56 atoms): 642 to 662 s each on 32 vCPUs (AMD EPYC).", "a search by a learned potential (OrbMol-v2, with a cheap continuum), with single points and forces by B3LYP-D4 in C-PCM water in PySCF, 3 runs (4 to 22 atoms): 30 to 361 s each on 16 vCPUs (AMD EPYC)."]}